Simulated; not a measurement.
{"formula": "Er(OH)2Cl", "space_group": "P2_1/m", "property": "surface energy and band edges", "of": {"face": "(1 0 0)", "termination": "O, with H at 0.12 Å beneath it as cut"}, "method": {"name": "r²SCAN+rVV10 on a slab, with HSE06 for the band edges that are marked so", "program": "our DFT code", "known_error": "In our tests on ten faces, ionisation energies were on average 0.4 eV off in HSE06 and 0.8 in r²SCAN, and up to 1.1 and 1.7 too low (MgO), and seven faces' affinities 0.3 and 0.4 eV off on average, and up to 0.9 and 1.2; the surface energy is untested."}, "notes": ["Layers, chains or molecules can stay where the learned potential left them, with forces under the limit, so the outer atoms' moves are unsure.", "The cut breaks 8.6 Er–O (2.34 Å) bonds per nm², for the two new faces together.", "The band edges leave out the 4f levels of Er, which may really lie in the gap and set the ionisation energy or the affinity.", "The slab is bare and stoichiometric. A learned potential (PET-OMat) chose its cut and starting positions, from which r²SCAN+rVV10 relaxed it, with its middle held. A reconstruction may have been missed.", "The remaining notes are on the crystal's structure and ground state.", "Er is calculated as trivalent, with its 4f electrons held in the core, so their moment and levels are left out. Its PAW file is pslibrary's, regenerated with an added f projector that was set by agreement with VASP.", "The gap in r²SCAN+rVV10 is usually too narrow, but the 4f levels that are left out, above all Pr's and Tb's, can really lie inside a wide gap, and make the real one narrower still."], "structure": {"cell": {"a": 6.113, "b": 3.544, "c": 6.541, "beta": 106.14}, "sites": [["Er", "2e", 0.2162, 0.25, 0.3892], ["O", "2e", 0.0476, 0.25, 0.6609], ["O", "2e", 0.6044, 0.25, 0.4085], ["H", "2e", 0.1425, 0.25, 0.8067], ["H", "2e", 0.6247, 0.25, 0.2668], ["Cl", "2e", 0.7298, 0.25, 0.9275]], "relaxed_in": "r²SCAN+rVV10", "starting_structure": "a measured one from the Crystallography Open Database", "slab": {"atoms": 36, "thickness_A": 17.6, "surface_cell": {"a": 3.54, "b": 6.54, "gamma": 90.0}}}, "values": {"surface_energy_J_per_m2": 0.55, "ionisation_energy_eV": 7.41, "electron_affinity_eV": 2.16, "ionisation_energy_hse06_eV": 8.03, "electron_affinity_hse06_eV": 1.78, "gap_at_face_eV": 5.25, "tensile_surface_stress_averaged_over_directions_N_per_m": 1.0, "outer_atoms_move_out_from_slab_middle_A": {"O": -0.02}}, "ground_state": {"method": "r²SCAN+rVV10", "program": "our DFT code", "energy_above_hull_meV_per_atom": 0, "magnetic_order_without_4f_moments": "none"}, "run_times": {"this_property": ["The learned potential PET-OMat, first guess at the structure, which DFT may not use (12 atoms): 16 s on 4 vCPUs (AMD EPYC).", "The learned potential PET-OMat, screening and relaxations of candidate slabs, 3 runs (at most 128 atoms): from 53 s (1 face) to 6.3 min (13 faces) on 16 vCPUs, summing to 8.4 min.", "Our DFT code, r²SCAN+rVV10 relaxation in a fixed cell, 8 runs (15 k-points, cell with vacuum): from 10 s (24 atoms, 5 steps) to 25 s (48 atoms, 6 steps) on 16 vCPUs, summing to 1.9 min.", "Our DFT code, r²SCAN+rVV10 single point, 8 runs (cell with vacuum): from 8 s (24 atoms, 24 k-points) to 14 s (48 atoms, 18 k-points) on 16 vCPUs, summing to 81 s.", "Our DFT code, r²SCAN+rVV10 single point, 7 runs: from 7 s (12 atoms, 120 k-points) to 24 s (36 atoms, 8 k-points, cell with vacuum) on 4 vCPUs, summing to 1.7 min.", "Our DFT code, r²SCAN+rVV10 single point with band energies, 4 runs (bands at 28 k-points, cell with vacuum): from 18 s to 60 s (both of those: 36 atoms, 24 k-points) on 16 vCPUs, summing to 2.2 min.", "Our DFT code, r²SCAN+rVV10 single point with band energies, 2 runs (12 atoms, bands at 1 k-point): 5 s (48 k-points) and 5 s (50 k-points) on 4 vCPUs (Intel Xeon).", "Our DFT code, HSE06 single point, 5 runs: from 26 s (12 atoms, 48 k-points) to 5.0 min (36 atoms, 8 k-points, cell with vacuum) on 16 vCPUs, summing to 10 min.", "Together these used 6.7 vCPU-hours.", "These runs were for 4 cuts of its faces together."]}}